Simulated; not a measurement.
{"formula": "TiPd2Cu", "space_group": "I4/mmm", "property": "optical response and colour of a metal", "method": {"name": "r²SCAN", "program": "dft", "known_error": "In our tests on 21 metals, its reflectance near 633 nm missed the measured one by 4 percentage points in the median, but by 19 to 28 in copper, TiN and AuAl₂, and in an earlier test by 38 in VN."}, "notes": ["The spectrum is that of independent particles, without local fields or spin–orbit coupling. The free electrons' damping isn't calculated, but taken as 0.1 eV. The transitions between bands are smeared by 0.1 eV, and their lifetimes, which would smooth peaks and dips, are left out.", "A reflectance is a flat surface's at normal incidence, and the colour is that of its mirror reflection in daylight. They and ε are means over polarisations. The film is free-standing and has that mean ε, and the sunlight is AM1.5G. The sphere is far smaller than the wavelength, and a value for a range is a mean over photon energy. The dip is the lowest clear local minimum from 390 to 750 nm, and its place is only rough.", "r²SCAN puts the filled d bands of Cu too high, so any transitions from them begin too low, in a true metal by some tenths of an eV.", "The lowest plasmon is taken as the first energy at which ε₁ rises through zero with an ε₂ under 2, or under 5 if that zero is sharp. The strongest peak of energy loss can lie far higher. Over 8 eV ε₁ often grazes zero, so the plasmon can be many eV wide, and another zero could have counted. Its energy hasn't been tested against measurement."], "caution": "The crystal's structure or ground state is in some doubt; see the notes after the results.", "values": {"unscreened_plasma_energy_of_free_electrons_eV": 4.27, "least_unscreened_plasma_energy_over_polarisations_eV": 3.82, "polarisation_of_plasmon_and_onset": "along c", "lowest_plasmon_eV": 10.51, "interband_onset_eV": null, "reflectance_percent": {"450 nm": 53, "550 nm": 54, "633 nm": 58, "650 nm": 59}, "permittivity_at_633_nm": {"ε1": 1.5, "ε2": 28}, "dip_in_reflectance": {"wavelength_nm": 420, "reflectance_percent": 51}, "interband_ε2": {"0.5 eV": 3.7, "0.75 eV": 8.7, "1 eV": 21, "1.25 eV": 33, "1.5 eV": 34, "2 eV": 26, "3 eV": 21, "5 eV": 6.2}, "colour_CIELAB": {"L*": 79, "a*": 0, "b*": 2, "C*": 2}, "sunlight_absorbed_by_an_opaque_piece_percent": 43, "daylight_through_a_10_nm_film_percent": 17, "width_of_hyperbolic_range_eV": 0.11, "absorption_of_a_small_sphere_in_water_um2_per_um3": {"400 to 700 nm": 9.8, "700 to 1350 nm": 3.2}, "mean_interband_ε2_from_800_to_2500_nm": 21}, "structure": {"cell": {"a": 3.894, "c": 7.42}, "sites": [["Ti", "2a", 0, 0, 0], ["Pd", "4d", 0, 0.5, 0.25], ["Cu", "2b", 0, 0, 0.5]], "relaxed_in": "r²SCAN", "starting_structure": "a calculated one from the Alexandria database"}, "ground_state": {"method": "r²SCAN", "program": "dft", "energy_above_hull_meV_per_atom": 0, "magnetic_order": "none"}, "notes_on_the_results": {"notes": ["The free electrons' plasma energy is 4.27 eV (3.8 across c and 5.0 along c). The plasmon is given for light polarised along c, where the crystal conducts best. That polarisation's ε₁ first rises through zero at 0.87 eV, but with an ε₂ of 9.5 that is too damped to count as a plasmon. The lowest zero that is sharp, or has little loss, is the plasmon at 10.51 eV.", "Up to 8 eV, the mean ε₂ of the transitions between bands has local peaks of 34 at 1.7 eV and 30 at 3.3 eV. For light polarised along c, the ε₂ of the transitions between bands is already over 1 at 0.3 eV, the lowest energy that is looked at, so no onset is given. A clear window, in which it stays under 1 just above the plasmon, is looked for only where the plasmon lies under 5 eV.", "At 633 nm, by axis, ε is −3.7 + 32i across c and 12 + 19i along c. Depending on the polarisation, it reflects 63% across c and 48% along c, a contrast of 15 points.", "Between 0.5 and 5 eV, a small sphere of it in water absorbs with its most prominent peak at 2.88 eV, where its cross-section for each volume is 14 μm² per μm³ and ε is 0.84 + 19i for the polarisation that absorbs most. By 5 eV that cross-section has risen further, to 84. The sphere's plasmon needs ε₁ near −3.5 and a small ε₂.", "From 0.66 eV to 0.77 eV the crystal is hyperbolic: ε₁ is negative for one polarisation and positive for another, and in both larger in size than ε₂. The loss matters least at 0.72 eV, where ε is 20 + 13i across c and −18 + 12i along c. Its lower end is set by the positive ε₁, and just beyond it ε is 11 + 12i across c. Its upper end is set by the negative ε₁, and just beyond it ε is −10 + 10i along c.", "The remaining notes are on the crystal's structure and ground state.", "Learned potentials relaxed some other structures of this formula and put them higher, and DFT didn't calculate them, so one may still be lower."]}, "run_times": {"this_property": ["r²SCAN single point with independent-particle optics (4 atoms, 1,024 k-points, 34 empty bands): 3.7 min on 4 vCPUs (AMD EPYC)."]}}